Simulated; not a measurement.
{"formula": "Ba5P2O2", "space_group": "Ima2", "property": "electronic permittivity and Born charges", "method": {"name": "HSE06 perturbation theory, with the ions held, on the structure from r²SCAN+rVV10", "program": "dft", "known_error": "In our tests of HSE06 on 19 crystals without moments, the electronic permittivity was typically 2% from the measured one, and at worst 35% too low."}, "notes": ["The indices and the reflectance, at normal incidence, hold well below the gap and above the vibrations, and the polarisability is by Clausius and Mossotti's relation. A single permittivity is a mean over directions, and the single index and the reflectance follow from the mean electronic permittivity. The principal indices are listed lowest first, and the birefringence is their spread.", "Tensors have x along a and y in the plane of a and b, and a Born tensor is that of the atom at its site's listed position, with a row for each direction of the field. An element's sites are numbered in the structure's order.", "The structure's stability wasn't tested in HSE06.", "The remaining notes are on the crystal's structure and ground state.", "The gap in r²SCAN+rVV10 is typically 20 to 30% too narrow, by our tests."], "caution": "Some of these results are doubtful; see the notes after them.", "values": {"electronic_permittivity": 5.9, "refractive_index": 2.43, "principal_refractive_indices": [2.383, 2.423, 2.477], "birefringence": 0.093, "reflectance_below_the_gap": 0.174, "electronic_polarisability_Å3_per_formula_unit": 40.9, "electronic_permittivity_tensor": [[5.68, 0, 0], [0, 6.13, 0], [0, 0, 5.87]], "born_charges_e": [{"site": "Ba1", "mean": 2.37, "tensor": [[2.74, 0, 0], [0, 2.1, -0.28], [0, -0.27, 2.26]]}, {"site": "Ba2", "mean": 2.5, "tensor": [[1.88, 0.01, 0.02], [0.04, 2.93, 0.04], [0.02, 0.16, 2.7]]}, {"site": "Ba3", "mean": 2.46, "tensor": [[2.65, -0.52, -0.23], [-0.64, 2.4, 0.05], [-0.17, 0, 2.34]]}, {"site": "P", "mean": -3.35, "tensor": [[-3.13, -0.08, -0.03], [-0.06, -3.51, 0.03], [-0.08, -0.07, -3.4]]}, {"site": "O1", "mean": -2.79, "tensor": [[-1.98, 0.06, 0], [-0.03, -3.23, 0], [0, 0, -3.17]]}, {"site": "O2", "mean": -2.81, "tensor": [[-3.55, 0, 0], [0, -2.51, 0.19], [0, 0.01, -2.37]]}]}, "structure": {"cell": {"a": 20.496, "b": 7.504, "c": 7.192}, "sites": [["Ba", "4b", 0.25, 0.1206, 0], ["Ba", "8c", 0.0138, 0.2443, 0.1445], ["Ba", "8c", 0.1409, 0.5624, 0.9267], ["P", "8c", 0.1085, 0.5199, 0.3866], ["O", "4a", 0, 0, 0.4008], ["O", "4b", 0.25, 0.0676, 0.3553]], "relaxed_in": "r²SCAN+rVV10", "starting_structure": "a calculated one from the Alexandria database"}, "ground_state": {"method": "r²SCAN+rVV10", "program": "dft", "energy_above_hull_meV_per_atom": 20, "magnetic_order": "none"}, "notes_on_the_results": {"notes": ["Where the gap without exact exchange is narrow or closed, as it is here, HSE06's electronic permittivity can be far off."]}, "run_times": {"this_property": ["HSE06 single point (18 atoms, 3×3×3 k-mesh): 45 s on 16 vCPUs (AMD EPYC).", "HSE06 DFPT permittivity and Born charges with their ground state (18 atoms, 3×3×3 k-mesh, further k-points of its own for the field's response): 4.0 min on 32 vCPUs (AMD EPYC).", "Together these used 2.3 vCPU-hours."]}}